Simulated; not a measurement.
{"material": "amorphous Si₅₀K₃₀P₂₀ oxide", "nominal_atomic_percent": {"K": 11.32, "O": 62.26, "P": 7.55, "Si": 18.87}, "how_its_cells_were_made": "The learned potential PET-MAD-S 1.6 cooled 6 melts of about 100 atoms (starting temperature 3200 to 4400 K) at 70 to 97 K/ps, with its pressure corrected to DFT's, to 45% of their starting temperature, and then to 300 K in a few ps. VASP, in r²SCAN+rVV10 without spin, then relaxed each glass's atoms and volume at 0 K. Springs kept the hot anions from pairing. So fast a quench leaves more disorder than a real glass has, and the composition may really crystallise or unmix.", "cell": "Number 2 of 6. One cell's values scatter about the glass's.", "atoms_in_the_cell": {"K": 12, "O": 64, "P": 8, "Si": 19}, "structure": {"method": "A learned potential's quench, last relaxed in r²SCAN+rVV10 by our DFT code.", "cubic_cell_side_angstrom": 11.831, "positions_angstrom": {"K": [[6.39, 11.43, 0.9], [3.23, 10.99, 6.64], [1.88, 2.49, 4.85], [10.55, 6.97, 11.38], [2.44, 4.52, 8.75], [3.19, 1.59, 11.42], [7.33, 6.07, 2.86], [1.54, 9.3, 11.21], [10.12, 2.06, 10.9], [4.71, 2.95, 2.39], [9.4, 7.99, 6.49], [6.74, 4.79, 8.87]], "O": [[5.55, 10.52, 4.93], [6.26, 10.18, 10.45], [3.29, 7.3, 8.24], [5.43, 7.4, 6.87], [6.8, 8.18, 8.81], [4.63, 6.27, 0.48], [1.91, 11.02, 1.8], [11.31, 7.61, 2.01], [6.55, 3.62, 5.96], [7.81, 8.11, 4.46], [4.25, 8.71, 11.19], [10.17, 11.41, 6.41], [6.7, 7.76, 11.43], [9.12, 9.29, 2.32], [7.45, 3.16, 3.54], [0.86, 4.27, 6.37], [7.06, 3.76, 1.23], [10.0, 11.38, 10.48], [10.68, 8.23, 4.14], [6.42, 9.39, 2.68], [11.67, 0.79, 2.08], [11.37, 10.0, 1.12], [0.12, 4.8, 1.39], [1.86, 8.85, 6.73], [7.69, 3.16, 10.62], [4.55, 4.42, 7.19], [10.39, 5.57, 3.39], [7.99, 1.7, 0.87], [8.76, 1.07, 8.03], [9.52, 3.81, 1.68], [1.14, 6.52, 7.46], [4.81, 8.0, 4.32], [8.73, 9.14, 10.6], [11.07, 9.12, 9.78], [11.73, 6.45, 5.33], [8.04, 10.82, 4.09], [10.99, 1.87, 6.99], [4.56, 9.36, 8.65], [7.53, 11.02, 6.66], [3.65, 11.19, 10.4], [5.04, 6.71, 9.7], [1.16, 6.34, 3.25], [4.31, 3.18, 4.93], [9.26, 5.83, 9.3], [5.65, 2.07, 11.76], [9.35, 3.64, 8.14], [2.66, 0.11, 4.05], [2.82, 4.77, 1.86], [11.58, 10.34, 3.44], [11.38, 4.35, 9.47], [9.17, 10.18, 8.45], [11.45, 3.09, 3.31], [3.84, 9.99, 2.95], [10.69, 5.56, 7.31], [5.23, 5.51, 5.0], [8.81, 2.51, 5.78], [11.26, 0.96, 4.69], [1.96, 6.44, 0.43], [3.05, 6.79, 5.83], [6.69, 1.09, 5.03], [0.87, 0.12, 6.57], [9.28, 1.63, 2.98], [4.07, 0.45, 1.94], [3.3, 4.25, 11.08]], "P": [[0.24, 5.6, 6.5], [2.35, 7.51, 7.06], [11.37, 0.56, 6.18], [6.99, 2.72, 0.03], [9.89, 10.02, 9.91], [3.15, 11.42, 2.75], [5.03, 4.13, 5.82], [10.22, 4.88, 8.71]], "Si": [[6.95, 11.32, 5.16], [7.17, 8.82, 10.25], [5.18, 9.45, 3.72], [5.1, 7.82, 8.42], [3.27, 5.35, 0.34], [10.85, 1.58, 3.24], [1.44, 5.69, 1.81], [10.75, 9.08, 2.61], [0.29, 11.04, 2.09], [4.61, 10.0, 10.17], [8.31, 2.77, 2.14], [9.45, 2.32, 7.24], [7.95, 9.29, 3.44], [5.13, 7.33, 11.21], [10.83, 4.34, 2.46], [11.42, 6.88, 3.62], [8.87, 11.39, 7.45], [7.37, 2.55, 5.03], [4.66, 6.95, 5.53]]}}, "density": {"method": "The volume that VASP's r²SCAN+rVV10 gave after the learned potential's quench.", "known_error": "It was 4% from the measured density (root mean square) in 45 oxide glasses and dense films.", "g_per_cm3": 2.28}, "thermal_conductivity": {"method": "Calculated by the harmonic theory of Allen and Feldman, in r²SCAN+rVV10 without spin, by our plane-wave PAW DFT code. That relaxed the cell's atoms again at its volume, to 0.003 eV/Å, and found its force constants by perturbation theory, at 500 eV and Γ. They were interpolated to 4×4×4 wavevectors, with the long-ranged forces of the Born charges. A mode's diffusivity sums its couplings to the others by the heat flux, and we gave that sum's delta function a Gaussian's standard deviation of 1.3 meV, which is four spacings of the lower half of the modes. The modes have Bose–Einstein statistics, and the structure is frozen at every temperature. Anharmonicity, the long free paths of sound waves, any electrons' heat and a film's interfaces are left out.", "known_error": "It usually reads low, and it failed its check on films. For about 55 bulk oxide glasses at room temperature, it gave a median 0.8 of the measured value, and 0.65 to 1.1 for eight in ten. About a quarter of those were measured as diffusivities, which we multiplied by our own heat capacities. For 19 oxide and nitride films the median was 0.8 too, but that range was 0.5 to 1.6, and it predicted the changes between one laboratory's films no better than assuming none. In–Zn and In–Ga–Zn oxides read 0.45 to 0.75, and no oxide of Hf or Zr could be checked. Other temperatures are nearly unchecked, and the cold values can be much lower still, as Si₃N₄'s was at 100 K.", "cautions": ["Some of these results are doubtful; see the notes after them."], "at_300_k_w_per_m_k": 0.509, "along_x_y_and_z_at_300_k_w_per_m_k": [0.542, 0.617, 0.368], "by_temperature_w_per_m_k": {"100 K": 0.309, "150 K": 0.386, "200 K": 0.439, "250 K": 0.478, "300 K": 0.509, "400 K": 0.553, "500 K": 0.582, "600 K": 0.601}, "notes_on_the_results": {"cautions": ["In this cell, some interpolated modes away from Γ are imaginary, and are left out."]}}, "dielectric_response": {"method": "Perturbation theory in r²SCAN+rVV10 by our DFT code, on a shifted 2×2×2 mesh, with the ions' part from the harmonic modes at Γ. One soft mode can dominate that part in a cell.", "known_error": "These weren't themselves checked against measurements. In 356 oxide cells both constants were a median 2% above those of a method in VASP, whose static constant erred by about 25% against measured oxides. That one was 1.6 to 1.8 times too high for five of nine films with much La or Zr, and only 0.4 to 0.6 of the four highest measured constants, those of Nb₂O₅, SrTa₂O₆, LaLuO₃ and a bismuth borate.", "electronic_dielectric_constant": 2.15, "static_dielectric_constant": 6.09, "mean_born_charges_e": {"K": 1.19, "O": -1.52, "P": 3.22, "Si": 3.02}}, "run_times": ["r²SCAN+rVV10 relaxation, perturbation theory with a field and Allen–Feldman sums in our DFT code (103 atoms): 645 s on 16 vCPUs (AMD EPYC)."]}